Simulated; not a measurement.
{"formula": "AcHICl", "space_group": "R3m", "property": "lattice thermal conductivity", "of": {"temperature_K": 300}, "method": {"name": "the phonons' Boltzmann equation with three-phonon, four-phonon and isotope scattering, and wave-like tunnelling between branches, on forces from r²SCAN+rVV10", "program": "The DFT code, phono3py 4.13 and FourPhonon 1.3, with our own scripts for the force constants", "known_error": "In our test of r²SCAN+rVV10 near 300 K on 14 crystals of layers or chains, and none of molecules, it was typically a factor of 1.4 from the measured value, and mostly too high. None of those was a metal or a magnet, or held hydrogen."}, "notes": ["I and Cl are ordered here on sites with like surroundings, over which a real sample may mix them at random. The conductivity is the ordered model's. Scattering by disorder is left out, so the disordered alloy's may be several times lower, above all where it mixes unlike masses.", "The conductivity is a mean over directions, for the perfect lattice as it is at 0 K, whether or not that survives to this temperature.", "The force constants were fitted to the forces in 150 randomly displaced supercells, with Born charges found by perturbation theory with r²SCAN.", "Across weak bonds the value is the least sure: in three layered crystals, other random supercells moved it by 11 to 24%, and the ratio of the best direction to the worst by up to 37%.", "The strongest bonds set the cubic forces' share, which says little of a loosely held atom.", "The carriers' medians are weighted by the heat that each mode carries, and that of the free path needn't be the product of the other two. These medians follow whichever modes still carry the heat, so more scattering can raise them.", "The carriers' speed along a direction is only its part that way, and the figures that name no direction are of the mean.", "Branches are counted from the lowest at each wavevector.", "The phonons' mesh has 3,249 wavevectors, and a listed mode's share of the heat is that of all its equivalent wavevectors together. The modes nearest Γ also stand for the longer waves that the mesh misses, so their shares, and those of the lowest frequencies, depend on the mesh.", "Tunnelling between branches is in the conductivity, and is left out of the shares of the heat and of the medians.", "The grains' walls are taken to scatter every phonon. The values by axis within one grain include tunnelling.", "Hydrogen's zero-point motion is large, and its effect on the force constants is left out. In our test, r²SCAN gave LiH 1.5 times its measured conductivity, and NaH 3 times a pressed pellet's.", "Ac is taken as one isotope, and the defects that radioactive decay leaves in a real crystal, which lower its conductivity, are left out.", "Wavevectors q are in the reciprocal axes of the conventional cell.", "The vibrations are calculated without spin–orbit coupling, which can shift them with such heavy atoms.", "The remaining notes are on the crystal's structure and ground state.", "The gap of a halide in r²SCAN+rVV10 is typically 25 to 35% too narrow, by our tests.", "With spin–orbit coupling a gap in r²SCAN+rVV10 is usually too narrow, so it needn't be nearer the real one than the gap without."], "caution": "Some of these results are doubtful; see the notes after them.", "structure": {"cell": {"a": 4.313, "c": 21.191}, "sites": [["Ac", "3a", 0, 0, 0], ["H", "3a", 0, 0, 0.3353], ["I", "3a", 0, 0, 0.7746], ["Cl", "3a", 0, 0, 0.5859]], "relaxed_in": "r²SCAN+rVV10", "starting_structure": "a calculated one from the Alexandria database"}, "values": {"conductivity_W_per_m_K": 4.2, "conductivity_by_axis_W_per_m_K": {"a": 5.9, "b": 5.9, "c": 0.93}, "isotopically_pure_conductivity_W_per_m_K": 4.3, "conductivity_in_100_nm_grains_W_per_m_K": 2.6, "conductivity_by_axis_within_one_100_nm_grain_W_per_m_K": {"a": 3.8, "b": 3.8, "c": 0.45}, "frequency_below_which_heat_is_carried_in_100_nm_grains_cm-1": {"50%": 46, "90%": 94}, "percent_of_heat_by_the_lowest_three_branches_in_100_nm_grains": 87, "lattice_thermal_diffusivity_mm2_per_s": 3.6, "isochoric_heat_capacity_MJ_per_m3_K": 1.16, "heat_carriers": {"median_free_path_nm": 41, "median_speed_km_per_s": 1.9, "median_lifetime_ps": 18, "percent_of_heat_capacity_that_carries_half_the_heat": 2.3}, "heat_carriers_along_the_best_direction": {"median_speed_km_per_s": 1.7, "median_lifetime_ps": 17, "percent_of_heat_capacity_that_carries_half_the_heat": 1.6}, "heat_carriers_along_the_worst_direction": {"median_speed_km_per_s": 1.1, "median_lifetime_ps": 72, "percent_of_heat_capacity_that_carries_half_the_heat": 0.14}, "frequency_below_which_heat_is_carried_cm-1": {"50%": 37, "90%": 80}, "percent_of_heat_by_frequency_cm-1": {"0 to 20": 26, "20 to 40": 27, "40 to 60": 24, "60 to 80": 12, "80 to 100": 5, "100 to 120": 2, "over 120": 3}, "percent_of_heat_by_branch": {"1": 16, "2": 33, "3": 43, "4": 1, "5": 3, "6": 1, "7 to 12": 2}, "modes_that_carry_the_most_heat": [{"branch": 3, "at": "q = (1/19, 0, 0)", "equivalent_wavevectors": 6, "frequency_cm-1": 17, "speed_km_per_s": 3.6, "lifetime_ps": 130, "percent_of_heat": 4.7}, {"branch": 3, "at": "q = (0, 1/19, 1/3)", "equivalent_wavevectors": 6, "frequency_cm-1": 18, "speed_km_per_s": 3.2, "lifetime_ps": 120, "percent_of_heat": 3.5}, {"branch": 2, "at": "q = (1/19, 0, 0)", "equivalent_wavevectors": 6, "frequency_cm-1": 10, "speed_km_per_s": 2.2, "lifetime_ps": 220, "percent_of_heat": 3.1}, {"branch": 3, "at": "q = (1/19, 0, 1/3)", "equivalent_wavevectors": 6, "frequency_cm-1": 19, "speed_km_per_s": 3.3, "lifetime_ps": 70, "percent_of_heat": 2.1}, {"branch": 2, "at": "q = (1/19, 0, 1/3)", "equivalent_wavevectors": 6, "frequency_cm-1": 11, "speed_km_per_s": 1.9, "lifetime_ps": 160, "percent_of_heat": 1.6}, {"branch": 3, "at": "q = (1/19, 1/19, 1/3)", "equivalent_wavevectors": 12, "frequency_cm-1": 30, "speed_km_per_s": 3.3, "lifetime_ps": 28, "percent_of_heat": 1.4}, {"branch": 3, "at": "q = (0, 0, 1/3)", "equivalent_wavevectors": 2, "frequency_cm-1": 11, "speed_km_per_s": 1.9, "lifetime_ps": 250, "percent_of_heat": 1.1}, {"branch": 3, "at": "q = (1/19, 1/19, 0)", "equivalent_wavevectors": 6, "frequency_cm-1": 29, "speed_km_per_s": 3.5, "lifetime_ps": 39, "percent_of_heat": 1.1}], "heat_capacity_weighted_anharmonic_linewidth_percent_of_frequency": 1.6, "cubic_forces_at_classical_thermal_displacements_percent_of_harmonic": 20, "four_phonon_percent_of_heat_carrying_phonons_scattering": 9, "tunnelling_percent_of_conductivity": 1}, "ground_state": {"method": "r²SCAN+rVV10", "program": "dft", "energy_above_hull_meV_per_atom": 13, "magnetic_order": "none"}, "notes_on_the_results": {"notes": ["The conductivity would be 12% higher without four-phonon scattering, and 5% lower in the relaxation-time approximation.", "Our own correction for the longest sound waves, which phono3py's mesh samples poorly, gives 8% of the conductivity.", "By the fitted force constants, the lowest optical mode at Γ is 81 cm⁻¹, moving the atoms mostly perpendicular to c, with 67% of its kinetic energy on I and 28% on Ac; and the lowest mode of the waves that double the cell, at q = (0, 0, 3/2), is 18 cm⁻¹, moving the atoms mostly perpendicular to c, with 61% of its kinetic energy on Ac and 31% on I. Under 40 cm⁻¹ the fit can be off by tens of cm⁻¹, and can hide a weak instability. A mode can be low because its atoms are heavy, so these shares needn't show which atom is held most loosely.", "A separate calculation of its harmonic spectrum, by frozen waves, found no imaginary mode at its own wavevectors."]}, "run_times": {"this_property": ["Drawing of randomly displaced supercells: 1 s on 4 vCPUs (Intel Xeon).", "r²SCAN+rVV10 single point, 142 runs: from 60 s (16 atoms, 2×2×2 k-mesh) to 3.7 min (32 atoms, 4 k-points) on 4 vCPUs (Intel Xeon), summing to 5.2 h.", "r²SCAN+rVV10 single point, 12 runs (32 atoms): from 25 s (2×2×2 k-mesh) to 75 s (12 k-points) on 16 vCPUs, summing to 11 min.", "r²SCAN DFPT permittivity and Born charges with their ground state (4 atoms, 108 k-points, 144-point k-mesh for the field's response in a reduced basis, 400-point k-mesh for the sum of the electric susceptibility): 2.0 min on 4 vCPUs (Intel Xeon).", "phono3py and FourPhonon, phonon Boltzmann transport with three-phonon scattering and randomly sampled four-phonon processes, after a fit of force constants to given forces (4 atoms, 3,249 three-phonon q-points): 2.1 min on 16 vCPUs (AMD EPYC).", "Together these used 24 vCPU-hours."]}}